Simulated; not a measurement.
{"title": "F* + H* → HF(g), at neighbouring atoms of two dimers in one row (Si–F and Ge–H) on otherwise H-covered Si(001)-2×1", "sort": "recombinative desorption", "process": "epitaxy on Si from the vapour, or its doping, pretreatment or contamination", "equation": "F* + H* → HF(g)", "surface": "H-covered Si(001)-2×1: rows of dimers, eight to a cell. Each dangling bond bears H, except at the reacting site. The site is neighbouring atoms of two dimers in one row (Si and Ge), of which the first bears F and the second H. In the equation, * marks a group on the surface.", "series": [{"series": "recombinative desorption, as the reaction changes (crystal: Si; face: (001)-2×1; cover of the other sites: H; site: neighbouring atoms of two dimers in one row; site's atoms: Si and Ge)", "what_changes": "the reaction", "here": "F* + H* → HF(g), at neighbouring atoms of two dimers in one row (Si–F and Ge–H)"}, {"series": "recombinative desorption, as the site's atoms change (reaction: F* + H* → HF(g); crystal: Si; face: (001)-2×1; cover of the other sites: H; site: neighbouring atoms of two dimers in one row)", "what_changes": "the site's atoms", "here": "at neighbouring atoms of two dimers in one row (Si–F and Ge–H)"}, {"series": "recombinative desorption, as the site changes (reaction: F* + H* → HF(g); crystal: Si; face: (001)-2×1; cover of the other sites: H; site's atoms: Si and Ge)", "what_changes": "the site", "here": "at neighbouring atoms of two dimers in one row (Si–F and Ge–H)"}, {"series": "recombinative desorption, as the cover of the other sites changes (reaction: F* + H* → HF(g); crystal: Si; face: (001)-2×1; at neighbouring atoms of two dimers in one row (Si–F and Ge–H))", "what_changes": "the cover of the other sites", "here": "H"}], "method": {"slab": "The slab has 7 atomic layers, and was built at the bulk's r²SCAN+rVV10 lattice constants. Its lowest two layers are held, as is the underside's ending of H. The top's reconstruction and cover were chosen, and weren't tested against others. For this record DFT relaxed all but the 64 held atoms of the slab's 160 (GeSi₁₁₁H₄₇F), in a periodic cell of 15.37 by 15.37 Å at 90° (2.36 nm²) that is 22.5 Å high. Any DFT that went into making the slab beforehand, as for its lattice constants, was done in our DFT code, another plane-wave PAW code.", "dft": "Plane-wave PAW DFT in VASP 6.6.1, with a cutoff of 500 eV, the single k-point (0.25, 0.25), Gaussian smearing of 0.02 eV and a dipole correction. Each gas is one molecule in a box, at the same cutoff. The PAW datasets are VASP's F_GW_new, Ge_d, H_GW and Si, whose projectors are applied in real space on slabs. Structures were converged on r²SCAN+rVV10's own forces, to 0.03 eV/Å unless a doubt says otherwise, by our optimiser, in which a learned potential only chooses the next point. Each energy is then a single point from a fresh start, with its total moment held at a whole number. Where a closed shell on a slab had orbitals that polarise easily, or a narrow gap, a start with opposed moments was tried too, and a triplet if that won, if the gap was narrow or, in r²SCAN+rVV10, if one atom had filled and empty levels close together. A molecule with a small gap was tried at other total moments. Other methods began from r²SCAN+rVV10's moments, and on a slab kept an open shell's total. The lowest state is given, and that search can miss a lower one. The values in HSE06-D3(BJ), rev-vdW-DF2 and RPBE are such single points on r²SCAN+rVV10's structures, and not those methods' own minima or saddles. RPBE has no dispersion term, so can put a state that dispersion binds, as it does a large adsorbed molecule, far too high. Short launches in RPBE start each run, seed its spins, and print the charges of r²SCAN+rVV10's orbitals, which they then hold still. Their energies and forces, of which VASP can warn, aren't used.", "search": "Paths were searched with the potential PET-MAD (PET-MAD-S 1.6, learned from r²SCAN without spin), with D3(BJ) added. From 1 choice of reacting atoms it relaxed 95 poses with the bonds half made, tried to climb from 1 of them to saddles, and drove the bonds from 10 other starts, and found 10 paths, repeats included. One of the lowest paths was then tried in DFT. Each saddle has a negative curvature in DFT, and was followed down on both sides. A lower path, or another reaction altogether, may exist.", "clusters": "A value “on a cluster” is the slab's in HSE06-D3(BJ), plus the named method's less HSE06-D3(BJ)'s on H15FGeSi8, which is cut from each structure around the reacting atoms, with H on its 12 cut bonds. A gas is its own cluster. Those runs are PySCF's, all-electron and scalar-relativistic (X2C), with density fitting and no counterpoise correction. The functionals are in x2c-TZVPPall with added diffuse functions, and the VV10 and rVV10 terms are evaluated on densities that were converged without them. Whatever the cluster leaves out, such as most of a molecule's binding by dispersion, stays the hybrid's. As a test of the cut, the change from r²SCAN+rVV10 to HSE06-D3(BJ) in the barrier differs by 0.04 eV between cluster and slab, or 1% of that value. In six other cases, ωB97M-V's values on a cluster lay a mean 0.07 eV (6%) from its values on the whole slab in our DFT code, mostly binding more, and 0.19 eV (25%) for one adsorption.", "zero_point_terms": "They are harmonic, from the vibrations of 11 atoms at and around the reacting bonds, with all the others held. Each is for r²SCAN+rVV10's own states, and needn't suit a method whose value is between others. DFT's are from central differences of 0.03 Å, which soften the turning of an X–H, so that a free H₂'s or HF's reads up to about 200i cm⁻¹. "}, "known_errors": ["This sort of step missed our check against measurements. Against 6 measured barriers to the desorption of H₂ from Si, Ge and diamond, and of HCl and HBr from Ge, with zero-point terms added and the lowest of our mechanisms for each, r²SCAN+rVV10 was off by 0.33 eV on average (15% of their mean size), and too high in 4. On the same structures the error was 0.34 eV (15%) in HSE06-D3(BJ), 0.43 eV (19%) in rev-vdW-DF2, 0.49 eV (21%) in RPBE. Of 8 differences over 0.3 eV between those cases, r²SCAN+rVV10 had the right sign in 8, and was off by 0.63 eV (39%) on average. Most of the references rest on desorption peaks with an assumed prefactor, and are uncertain by about 15%. The largest misses, on diamond, are each for one mechanism. These checks, and any counts of repeated searches, are from calculations in our DFT code, another code. On our DFT code's structures for 81 cases, VASP's barriers and energies differed from that code's by a mean 0.016 eV in r²SCAN+rVV10 (1.4% of their mean size), by 0.009 eV or less in HSE06-D3(BJ) and RPBE (under 1%), and by 0.031 eV in rev-vdW-DF2 (3%). In the 38 quickest of 64 cases that were repeated whole, r²SCAN+rVV10's values differed by a median 0.013 eV (1%). But three of those searches ended with another path or site, and had values up to fourfold, or 1.5 eV, apart.", "In 94 random steps of this kind, a second search with two to four times the tries found a path more than 0.1 eV lower, or one with no barrier, in 6, where barriers averaged 1.0 eV. Six slower ones hadn't ended, and neither search can find a mechanism that wasn't among its routes.", "In our DFT code, a finer k-mesh moved barriers and reaction energies by under 0.01 eV on average (under 1%), and by 0.17 eV at most.", "Energies are electronic ones, extrapolated to no smearing, with no zero-point, thermal or entropy terms and no spin–orbit coupling. They hold for this slab and coverage, and the slab's size wasn't varied for this case."], "doubts": ["Some of these results are doubtful; see the notes after them."], "reacting_bonds": {"site_and_mechanism": "the two groups join and leave", "bonds_to_form": ["F159–H160"], "bonds_to_break": ["Ge15–H160"], "bonds_free_to_break_or_stay": ["Si11–F159"]}, "outcome": "One saddle was found on the path. The path's largest rise is from the surface before the step to the products apart.", "values": [{"quantity": "barrier", "definition": "The energy of the saddle less that of the surface before the step.", "eV": {"r²SCAN+rVV10": 2.78, "HSE06-D3(BJ)": 2.65, "rev-vdW-DF2": 2.44, "RPBE": 2.36, "ωB97M-V on a cluster": 2.89}, "agreement": "The slab's 3 methods with dispersion span 0.34 eV, or 12% of r²SCAN+rVV10's value.", "zero_point_term_to_add_eV": {"r²SCAN+rVV10": 0.01}}, {"quantity": "reverse barrier", "definition": "The energy of the saddle less that of the path's end.", "eV": {"r²SCAN+rVV10": 0.02, "HSE06-D3(BJ)": -0.01, "rev-vdW-DF2": 0.0, "RPBE": -0.05, "ωB97M-V on a cluster": -0.03}, "agreement": "The slab's 3 methods with dispersion lie on both sides of zero, and span 0.03 eV.", "zero_point_term_to_add_eV": {"r²SCAN+rVV10": 0.0}}, {"quantity": "largest rise", "definition": "Each method's own largest rise from one state to a later one, between the reactants and the products, among the states that it calculated. In r²SCAN+rVV10 it's from the surface before the step to the products apart.", "eV": {"r²SCAN+rVV10": 3.03, "HSE06-D3(BJ)": 2.9, "rev-vdW-DF2": 2.88, "RPBE": 2.61, "ωB97M-V on a cluster": null}, "agreement": "The slab's 3 methods with dispersion span 0.15 eV, or 5% of r²SCAN+rVV10's value.", "zero_point_term_to_add_eV": {"r²SCAN+rVV10": -0.03}}, {"quantity": "reaction energy", "definition": "The energy of the products apart less that of the surface before the step. It's negative where the step releases energy. The surface after is the lowest of 3 relaxed forms.", "eV": {"r²SCAN+rVV10": 3.03, "HSE06-D3(BJ)": 2.9, "rev-vdW-DF2": 2.88, "RPBE": 2.61, "ωB97M-V on a cluster": null}, "agreement": "The slab's 3 methods with dispersion agree on the sign, and span 0.15 eV, or 5% of r²SCAN+rVV10's value. RPBE, without dispersion, has the same sign as r²SCAN+rVV10.", "zero_point_term_to_add_eV": {"r²SCAN+rVV10": -0.03}}, {"quantity": "reaction energy before anything leaves", "definition": "The energy of the path's end less that of the surface before the step.", "eV": {"r²SCAN+rVV10": 2.76, "HSE06-D3(BJ)": 2.65, "rev-vdW-DF2": 2.43, "RPBE": 2.41, "ωB97M-V on a cluster": 2.92}, "agreement": "The slab's 3 methods with dispersion agree on the sign, and span 0.33 eV, or 12% of r²SCAN+rVV10's value. RPBE, without dispersion, has the same sign as r²SCAN+rVV10.", "zero_point_term_to_add_eV": {"r²SCAN+rVV10": 0.01}}, {"quantity": "desorption energy of what leaves", "definition": "The energy of the products apart less that of the path's end. It includes the surface's relaxation afterwards, and no barrier to it was searched for.", "eV": {"r²SCAN+rVV10": 0.27, "HSE06-D3(BJ)": 0.24, "rev-vdW-DF2": 0.44, "RPBE": 0.2, "ωB97M-V on a cluster": null}, "agreement": "The slab's 3 methods with dispersion agree on the sign, and span 0.20 eV, or 74% of r²SCAN+rVV10's value. RPBE, without dispersion, has the same sign as r²SCAN+rVV10.", "zero_point_term_to_add_eV": {"r²SCAN+rVV10": -0.03}}], "rate_constants": {"about": "log₁₀ of rates in s⁻¹ over one saddle at one site, by harmonic transition-state theory. Each takes its method's energies, and r²SCAN+rVV10's quantum vibrations of the atoms that the zero-point terms cover, with those under 50 cm⁻¹ raised to that. The spread is that of the methods with dispersion. It isn't the whole error, since tunnelling, other paths, anharmonic motion and the other atoms' entropy are left out. None is given where a barrier is too low for the theory, or from a molecule that the method binds by under 3kT. They haven't been checked against measurements, and aren't rates of growth or etching.", "tables": [{"of": "From the surface before the step over the saddle. The products lie above this saddle, so the whole step can be far slower.", "rates": [{"celsius": 400, "log10_per_second": {"r²SCAN+rVV10": -6.9, "HSE06-D3(BJ)": -6.0, "rev-vdW-DF2": -4.4, "RPBE": -3.8, "ωB97M-V on a cluster": -7.8}, "spread_in_decades": 3.4}, {"celsius": 600, "log10_per_second": {"r²SCAN+rVV10": -2.1, "HSE06-D3(BJ)": -1.3, "rev-vdW-DF2": -0.1, "RPBE": 0.3, "ωB97M-V on a cluster": -2.7}, "spread_in_decades": 2.6}, {"celsius": 800, "log10_per_second": {"r²SCAN+rVV10": 1.0, "HSE06-D3(BJ)": 1.6, "rev-vdW-DF2": 2.6, "RPBE": 2.9, "ωB97M-V on a cluster": 0.4}, "spread_in_decades": 2.2}, {"celsius": 1000, "log10_per_second": {"r²SCAN+rVV10": 3.1, "HSE06-D3(BJ)": 3.6, "rev-vdW-DF2": 4.4, "RPBE": 4.7, "ωB97M-V on a cluster": 2.6}, "spread_in_decades": 1.8}]}]}, "notes": ["ωB97M-V on a cluster gave no energy for the surface after the step. A closed shell or a doublet on the cluster can't stand for the slab's spin.", "HSE06-D3(BJ)'s exact exchange is on VASP's coarser grid (PRECFOCK = Fast). "], "states": {"about": "All of these are r²SCAN+rVV10's, unless a key names another method. An atom's number is its place in the cell, and a bonded neighbour is any atom within about 1.3 times the sum of the covalent radii, which at a saddle can be a mere contact. Energies count from the surface before the step, with any arriving gas far away. An imaginary wavenumber is from DFT's curvature along a direction that the optimiser's model gave, so its size is roughly a lower limit. Stiff vibrations are the harmonic ones above 1300 cm⁻¹, of the atoms around the reacting bonds alone. An atom's moment is that within its Voronoi cell. A slab's gap and edges are those of the whole thin slab at its k-points, surface states and underside included, so they aren't the material's own. Those points omit Γ, so they can overstate even the slab's gap, and serve only to compare states. Where a molecule has no bound empty level, its LUMO is a state of its box. The dipole is the whole cell's, and is positive where its positive end is on top. Bader's charges are left out where their basins were doubtful, and on a slab with covalent bonds between like atoms, where their signs can mislead. Hirshfeld's are on another scale, and are usually several times smaller. ", "in_order": [{"state": "the surface before the step", "is": "a minimum", "energy_eV": 0.0, "lengths_Å": {"F159–H160": 3.85, "Ge15–H160": 1.54, "Si11–F159": 1.62}, "stiff_vibrations_per_cm": [2071, 2157, 2161], "bonded_neighbours_Å": {"Si11": "F159 1.62, Si27 2.35, Si23 2.35, Si12 2.41", "Ge15": "H160 1.54, Si31 2.39, Si27 2.40, Si16 2.45", "F159": "Si11 1.62", "H160": "Ge15 1.54"}, "hirshfeld_charges_e": {"Si11": 0.18, "Ge15": 0.06, "F159": -0.2, "H160": -0.06}, "gap_eV": {"r²SCAN+rVV10": 1.97, "HSE06-D3(BJ)": 2.4}, "band_edges_from_the_vacuum_eV": {"r²SCAN+rVV10": {"highest_filled": -5.47, "lowest_empty": -3.5}, "HSE06-D3(BJ)": {"highest_filled": -5.73, "lowest_empty": -3.33}}, "dipole_e_Å": 0.09}, {"state": "the path's start", "is": "a minimum", "energy_eV": 0.0, "lengths_Å": {"F159–H160": 3.86, "Ge15–H160": 1.54, "Si11–F159": 1.62}}, {"state": "the saddle", "is": "a saddle", "energy_eV": 2.78, "lengths_Å": {"F159–H160": 0.95, "Ge15–H160": 2.4, "Si11–F159": 3.35}, "angles_deg": {"Ge15–H160–F159": 160, "Si11–F159–H160": 86}, "stiff_vibrations_per_cm": [2145, 2167, 3474], "bonded_neighbours_Å": {"Si11": "Si27 2.28, Si23 2.31, Si12 2.39", "Ge15": "Si31 2.44, Si27 2.44, Si16 2.50", "F159": "H160 0.95", "H160": "F159 0.95"}, "hirshfeld_charges_e": {"Si11": 0.13, "Ge15": -0.07, "F159": -0.22, "H160": 0.12}, "gap_eV": {"r²SCAN+rVV10": 0.92, "HSE06-D3(BJ)": 1.27}, "dipole_e_Å": -0.03}, {"state": "the path's end", "is": "a minimum", "energy_eV": 2.76, "lengths_Å": {"F159–H160": 0.95, "Ge15–H160": 2.38, "Si11–F159": 3.8}, "stiff_vibrations_per_cm": [2146, 2164, 3451], "bonded_neighbours_Å": {"Si11": "Si27 2.28, Si23 2.31, Si12 2.39", "Ge15": "Si31 2.44, Si27 2.44, Si16 2.50", "F159": "H160 0.95", "H160": "F159 0.95"}, "hirshfeld_charges_e": {"Si11": 0.12, "Ge15": -0.06, "F159": -0.21, "H160": 0.12}, "gap_eV": {"r²SCAN+rVV10": 0.89, "HSE06-D3(BJ)": 1.22}, "dipole_e_Å": 0.03}, {"state": "the surface after the step", "is": "a minimum", "stiff_vibrations_per_cm": [2158, 2161], "bonded_neighbours_Å": {"Si11": "Si27 2.33, Si23 2.33, Si12 2.40", "Ge15": "Si27 2.39, Si31 2.39, Si16 2.46"}, "hirshfeld_charges_e": {"Si11": 0.01, "Ge15": 0.01}, "moments_muB": {"cell": 0.0, "Si11": 0.63, "Ge15": -0.56}, "gap_eV": {"r²SCAN+rVV10": 1.05, "HSE06-D3(BJ)": 1.4}, "band_edges_from_the_vacuum_eV": {"r²SCAN+rVV10": {"highest_filled": -5.12, "lowest_empty": -4.07}, "HSE06-D3(BJ)": {"highest_filled": -5.29, "lowest_empty": -3.89}}, "dipole_e_Å": 0.19}, {"state": "the leaving gas", "is": "a molecule of HF", "lengths_Å": {"F159–H160": 0.92}, "stiff_vibrations_per_cm": [4050], "bonded_neighbours_Å": {"F159": "H160 0.92", "H160": "F159 0.92"}, "hirshfeld_charges_e": {"F159": -0.22, "H160": 0.22}, "homo_lumo_gap_eV": {"r²SCAN+rVV10": 9.72, "HSE06-D3(BJ)": 10.73}}]}, "structures": {"about": "Positions in Å of the reacting groups and the atoms that hold them, with the vacuum along +z. The slab is periodic in its plane, so two bonded atoms may be printed a cell apart. The minima and saddles are r²SCAN+rVV10's.", "the path's start": "Si11 8.42 7.68 14.94; Si12 10.83 7.68 14.98; Ge15 8.40 11.54 15.01; Si16 10.85 11.53 14.99; Si23 7.79 5.75 13.75; Si27 7.78 9.60 13.75; Si31 7.79 13.48 13.75; F159 7.85 7.68 16.45; H160 7.84 11.53 16.44", "the saddle": "Si11 8.51 7.76 14.52; Si12 10.86 7.70 14.94; Ge15 8.30 11.57 15.34; Si16 10.78 11.55 15.02; Si23 7.76 5.72 13.72; Si27 7.75 9.78 13.77; Si31 7.81 13.41 13.80; F159 6.69 9.18 16.94; H160 7.08 10.00 16.68", "the path's end": "Si11 8.52 7.76 14.51; Si12 10.87 7.70 14.93; Ge15 8.31 11.59 15.32; Si16 10.79 11.55 15.02; Si23 7.76 5.73 13.71; Si27 7.74 9.78 13.79; Si31 7.81 13.42 13.79; F159 5.94 9.67 16.54; H160 6.61 10.33 16.43"}, "notes_on_the_results": {"doubts": ["At the saddle none of the step's own bonds is clearly forming or breaking: each is either well beyond a bond's length or little changed by the unstable mode, in which F159 moves most. So it's either a very loose saddle or that of another motion on the way, such as a group's turning. Values that rest on it are this path's, and a better path may lie lower."]}, "run_times": ["relaxations with the learned potential PET-MAD and D3(BJ) (160 atoms): 26 s on 8 vCPUs (Intel Xeon).", "search for the step's paths with the learned potential PET-MAD and D3(BJ) (160 atoms): 2,312 s on 16 vCPUs (AMD EPYC).", "single points of a molecule or a capped cluster in HSE06-D3(BJ), ωB97M-V, r²SCAN+rVV10, in a triple-zeta basis, in PySCF, 3 runs (25 atoms): 175 to 424 s each on 16 vCPUs (AMD EPYC).", "single points of a molecule or a capped cluster in HSE06-D3(BJ), ωB97M-V, r²SCAN+rVV10, in a triple-zeta basis, in PySCF (2 atoms): 6 s on 8 vCPUs (Intel Xeon)."]}